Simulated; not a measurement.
{"formula": "Ba2IrAl2", "space_group": "R-3m", "property": "plasma frequency and Fermi velocity", "method": {"name": "r²SCAN", "program": "The DFT code and BoltzTraP2 26.3.1", "known_error": "In our tests on 28 metals, its plasma frequencies missed the measured ones by 13% in the median and were mostly too high, most of all in the magnets Fe and FeSn, at 1.7 and 2.6 times the measured."}, "notes": ["BoltzTraP2 interpolated the bands from 512 irreducible k-points. The sums over the Fermi surface are at 300 K, without spin–orbit coupling. The plasma frequency is Drude's, unscreened. All electrons are taken to have one mean free path λ, which isn't calculated. Correlations that make electrons heavier are left out.", "These are the figures of the magnetic order that is given, and can change much with that order.", "The remaining notes are on the crystal's structure and ground state.", "r²SCAN can give a metal moments that are too large, or that the real one lacks, and can choose the wrong order."], "structure": {"cell": {"a": 4.319, "c": 29.687}, "sites": [["Ba", "6c", 0, 0, 0.4326], ["Ir", "3a", 0, 0, 0], ["Al", "6c", 0, 0, 0.3167]], "relaxed_in": "r²SCAN", "starting_structure": "a calculated one from the Alexandria database"}, "values": {"plasma_frequency_eV": 3.08, "rms_fermi_velocity_1e5_m_per_s": 4.65, "resistivity_times_mean_free_path_1e-16_ohm_m2": 29.6, "lowest_plasma_frequency_eV": 0.59, "highest_plasma_frequency_eV": 3.75, "resistivity_times_mean_free_path_along_best_axis_1e-16_ohm_m2": 20.3, "resistivity_times_mean_free_path_along_worst_axis_1e-16_ohm_m2": 356}, "ground_state": {"method": "r²SCAN", "program": "dft", "energy_above_hull_meV_per_atom": 26, "magnetic_order": "antiferromagnetic"}, "notes_on_the_results": {"notes": ["The plasma frequency is 3.75 eV in the ab plane and 0.59 along c, with a root mean square of 3.08. On their own k-mesh, these sums have 0.54 states per eV and atom at the Fermi level.", "The resistivity times λ is 20.3 × 10⁻¹⁶ Ω m² in the ab plane and 356 along c, with a harmonic mean of 29.6."]}, "run_times": {"this_property": ["r²SCAN single point with band energies, 7 runs (10 atoms, 361 k-points, spin-polarised): from 17 s (bands at 32 k-points) to 60 s (bands at 512 k-points) on 16 vCPUs (AMD EPYC), summing to 4.7 min.", "BoltzTraP2, band interpolation and Boltzmann transport, 4 runs (10 atoms, 14 bands): from 8 s (72 irreducible k-points) to 12 s (512 irreducible k-points) on 4 vCPUs (AMD EPYC), summing to 39 s.", "Together these used 78 vCPU-minutes."]}}